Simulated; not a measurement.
{"formula": "SrCa2Zn2Si2", "space_group": "R-3m", "property": "optical response and colour of a metal", "method": {"name": "r²SCAN+rVV10", "program": "dft", "known_error": "In our tests on 21 metals, its reflectance near 633 nm missed the measured one by 4 percentage points in the median, but by 19 to 28 in copper, TiN and AuAl₂, and in an earlier test by 38 in VN."}, "notes": ["The spectrum is that of independent particles, without local fields or spin–orbit coupling. The free electrons' damping isn't calculated, but taken as 0.1 eV. The transitions between bands are smeared by 0.1 eV, and their lifetimes, which would smooth peaks and dips, are left out.", "A reflectance is a flat surface's at normal incidence, and the colour is that of its mirror reflection in daylight. They and ε are means over polarisations. The film is free-standing and has that mean ε, and the sunlight is AM1.5G. The sphere is far smaller than the wavelength, and a value for a range is a mean over photon energy. The dip is the lowest clear local minimum from 390 to 750 nm, and its place is only rough.", "Local fields would change ε most for light polarised perpendicular to its layers.", "The lowest plasmon is taken as the first energy at which ε₁ rises through zero with an ε₂ under 2, or under 5 if that zero is sharp. The strongest peak of energy loss can lie far higher. Over 8 eV ε₁ often grazes zero, so the plasmon can be many eV wide, and another zero could have counted. Its energy hasn't been tested against measurement."], "structure": {"cell": {"a": 4.193, "c": 35.89}, "sites": [["Sr", "3a", 0, 0, 0], ["Ca", "6c", 0, 0, 0.119], ["Zn", "6c", 0, 0, 0.3978], ["Si", "6c", 0, 0, 0.27]], "relaxed_in": "r²SCAN+rVV10", "starting_structure": "a calculated one from the Alexandria database"}, "values": {"unscreened_plasma_energy_of_free_electrons_eV": 1.57, "least_unscreened_plasma_energy_over_polarisations_eV": 1.51, "polarisation_of_plasmon_and_onset": "along c", "lowest_plasmon_eV": 12.04, "interband_onset_eV": null, "reflectance_percent": {"450 nm": 44, "550 nm": 49, "633 nm": 45, "650 nm": 44}, "permittivity_at_633_nm": {"ε1": 9.8, "ε2": 12}, "dip_in_reflectance": {"wavelength_nm": 720, "reflectance_percent": 38}, "interband_ε2": {"0.5 eV": 33, "0.75 eV": 25, "1 eV": 10, "1.25 eV": 12, "1.5 eV": 16, "2 eV": 13, "3 eV": 8.7, "5 eV": 6.3}, "colour_CIELAB": {"L*": 75, "a*": -2, "b*": 3, "C*": 4}, "sunlight_absorbed_by_an_opaque_piece_percent": 55, "daylight_through_a_10_nm_film_percent": 28, "width_of_hyperbolic_range_eV": 0.0, "absorption_of_a_small_sphere_in_water_um2_per_um3": {"400 to 700 nm": 19, "700 to 1350 nm": 6.9}, "mean_interband_ε2_from_800_to_2500_nm": 19}, "ground_state": {"method": "r²SCAN+rVV10", "program": "dft", "energy_above_hull_meV_per_atom": 61, "magnetic_order": "none"}, "notes_on_the_results": {"notes": ["The free electrons' plasma energy is 1.57 eV (1.5 across c and 1.7 along c). The plasmon is given for light polarised along c, where the crystal conducts best. That polarisation's ε₁ first rises through zero at 0.74 eV, but with an ε₂ of 12 that is too damped to count as a plasmon. The lowest zero that is sharp, or has little loss, is the plasmon at 12.04 eV.", "Up to 8 eV, the mean ε₂ of the transitions between bands has local peaks of 17 at 1.4 eV, 17 at 2.2 eV and 9.8 at 3.8 eV. For light polarised along c, the ε₂ of the transitions between bands is already over 1 at 0.3 eV, the lowest energy that is looked at, so no onset is given. A clear window, in which it stays under 1 just above the plasmon, is looked for only where the plasmon lies under 5 eV.", "At 633 nm, by axis, ε is 16 + 12i across c and −3.1 + 11i along c. Depending on the polarisation, it reflects 43% across c and 50% along c, a contrast of 7 points.", "Between 0.5 and 5 eV, a small sphere of it in water absorbs with its most prominent peak at 3.36 eV, where its cross-section for each volume is 42 μm² per μm³ and ε is −1.8 + 6.5i for the polarisation that absorbs most. By 5 eV that cross-section has risen further, to 69. The sphere's plasmon needs ε₁ near −3.5 and a small ε₂.", "From 3.86 eV to 5.51 eV, ε₁ is negative for one polarisation and positive for another, and that is the widest of several such stretches. But to count as hyperbolic it has to be larger in size than ε₂ in both, and no such range is 0.05 eV wide. Within that stretch it comes nearest at 4.40 eV, where ε is −3.6 + 5.8i across c and 4.4 + 4.8i along c."]}, "run_times": {"this_property": ["r²SCAN+rVV10 single point with independent-particle optics (7 atoms, 432 k-points, 98 bands, k·p interpolation between the k-points): 61 s on 4 vCPUs (AMD EPYC)."]}}